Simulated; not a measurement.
{"formula": "NiRuSi", "space_group": "Pnma", "property": "relaxed structure and formation energy", "method": {"name": "r²SCAN", "program": "dft", "known_error": "On alloys and other crystals with few anions or none in our tests, it missed measured formation enthalpies by 0.05 eV per atom and volumes by 1.5% on average. Its competing phases and elements may have used any of our builds. Put on one zero, their energies agreed within 0.13 meV per atom in nine of ten, but about one magnetic run in fifty ended in another state."}, "notes": ["A learned potential took the relaxation's first steps, and DFT finished it. No distortion of lower symmetry was looked for, except any that an order of spins or orbitals brings, so the crystal may be unstable against one.", "The hull is built from a list of measured and predicted phases of these elements, in the same method. Most of those were relaxed by a learned potential and then loosely by DFT, which in a few left the potential's cell as it was.", "In our tests the cohesive energies of 22 transition metals missed by 0.4 eV per atom on average, and a compound carries its elements' errors in proportion.", "The states at the Fermi level are averaged over about 0.1 eV.", "The formation energy is relative to ferromagnetic fcc Ni, hcp Ru and diamond Si.", "Our list of phases has no other structure of this formula, so none was compared."], "values": {"formation_energy_eV_per_atom": -0.527, "energy_above_hull_meV_per_atom": 0, "cohesive_energy_eV_per_atom": 5.73, "band_gap_eV": 0.0, "states_at_fermi_level_per_eV_per_atom": 0.66, "unenhanced_sommerfeld_coefficient_mJ_per_K2_per_mol_of_atoms": 1.55, "density_g_per_cm3": 8.79, "volume_Å3_per_atom": 11.84, "magnetic_order": "none", "dimensions_of_bonding": 3, "is_polar": false, "nearest_neighbours_Å": {"Ni–Si": 2.26, "Ru–Si": 2.44}, "neighbours": {"Ni": "4 Si (1 at 2.26, 1 at 2.28 and 2 at 2.31 Å), 2 Ni at 2.64 Å and 6 Ru at 2.69 to 2.73 Å [distorted cuboctahedron]", "Ru": "5 Si (2 at 2.44, 1 at 2.46 and 2 at 2.60 Å), 6 Ni at 2.69 to 2.73 Å and 2 Ru at 2.88 Å", "Si": "4 Ni (1 at 2.26, 1 at 2.28 and 2 at 2.31 Å) and 5 Ru (2 at 2.44, 1 at 2.46 and 2 at 2.60 Å)"}, "shortest_distances_of_other_pairs_Å": {"Si–Si": 3.3}, "lowest_mixture_of_other_formulas": [{"formula": "Ni3RuSi2", "space_group": "Pmc2_1", "share_of_atoms": 0.667, "formation_energy_eV_per_atom": -0.538, "structure_is_from": "Alexandria"}, {"formula": "RuSi", "space_group": "P2_13", "share_of_atoms": 0.222, "formation_energy_eV_per_atom": -0.66, "structure_is_from": "the Materials Project"}, {"formula": "Ru", "share_of_atoms": 0.111}], "energy_above_that_mixture_meV_per_atom": -22}, "structure": {"cell": {"a": 5.503, "b": 3.707, "c": 6.962}, "sites": [["Ni", "4c", 0.1523, 0.25, 0.0618], ["Ru", "4c", 0.0274, 0.25, 0.6886], ["Si", "4c", 0.2473, 0.25, 0.381]], "relaxed_in": "r²SCAN", "before_relaxation": {"source": "a guess, made by putting other elements into another crystal's structure, and relaxing or resizing it with learned potentials", "space_group": "Pnma", "cell": {"a": 5.451, "b": 3.737, "c": 6.982}, "sites": [["Ni", "4c", 0.1553, 0.25, 0.063], ["Ru", "4c", 0.0284, 0.25, 0.6926], ["Si", "4c", 0.2444, 0.25, 0.3837]]}}, "notes_on_the_results": {"notes": ["The relaxed crystal is itself among the listed phases, one built by analogy with a form of FeNiSi.", "No lower state came from starting with parallel or opposed spins."]}, "run_times": {"relaxation_and_ground_state": ["The learned potential PET-OMat, first guess at the structure, which DFT may not use (12 atoms): 9 s on 4 vCPUs (AMD EPYC).", "r²SCAN single point, 10 runs (12 atoms): from 10 s (224 k-points, light settings) to 28 s (224 k-points, spin-polarised, light settings) on 4 vCPUs (AMD EPYC), summing to 3.0 min.", "r²SCAN single point, 3 runs (spin-polarised, light settings): from 10 s (12 atoms, 224 k-points) to 40 s (24 atoms, 135 k-points) on 16 vCPUs (AMD EPYC), summing to 71 s.", "r²SCAN relaxation (12 atoms, 280 k-points, 6 steps): 11 s on 16 vCPUs (AMD EPYC).", "r²SCAN single point with band energies (12 atoms, 320 k-points, bands at 270 k-points): 11 s on 16 vCPUs (AMD EPYC).", "Together these used 38 vCPU-minutes."]}}